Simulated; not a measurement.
{"title": "On MgF₂(110), one Mg atom takes 2 tfac in exchange for the surface's halide", "sort": "ligand exchange", "process": "A model of a step in thermal atomic layer etching. Materials and reagents are varied systematically, so this pair needn't be a known or workable etch.", "surface": "MgF₂(110). The reacting atom is one of the top Mg atoms, chosen for its low coordination. It starts with 5 F as neighbours, of which no F is terminal.", "notation": "Each energy is that of its equation's right side less the left, so it's negative where energy is released. What isn't in square brackets is a gas. tfac is trifluoroacetylacetonate.", "series": [{"series": "On fluorides and fluorinated surfaces, a metal atom takes 2 tfac in exchange for the surface's halide", "what_changes": "the surface", "here": "MgF₂(110)"}, {"series": "On MgF₂(110), one Mg atom takes 2 of an anionic ligand in exchange for the surface's halide", "what_changes": "the ligand", "here": "tfac"}, {"series": "On MgF₂(110), one Mg atom takes one tfac after another", "what_changes": "their number", "here": 2}, {"series": "On fluorides and fluorinated surfaces, a metal atom takes as many tfac as its valence", "what_changes": "the surface", "here": "MgF₂(110)"}], "method": {"slab": "The slab was cut from the crystal, at r²SCAN+rVV10's lattice, as a stoichiometric and nonpolar one whose ending the learned potential PET-MAD chose. Both its sides were relaxed in r²SCAN+rVV10 before its lowest atoms were held. For this record DFT relaxed all but the 40 held atoms of the slab's 144 (Mg₄₈F₉₆), in a periodic cell of 13.02 by 13.78 Å at 62° (1.58 nm²) that is 30 Å high.", "dft": "Plane-wave PAW DFT in our DFT code, with a cutoff of 570 eV (around which the plane waves fade out), the Γ point alone, Gaussian smearing of 0.02 eV and a dipole correction. Each gas is one molecule in a box, at the same cutoff. Structures were converged on r²SCAN+rVV10's own forces, to 0.03 eV/Å unless a doubt says otherwise, by our optimiser, in which a learned potential only chooses the next point. Each energy is then a single point with a search for lower electronic states, magnetic ones included. The values in HSE06-D3(BJ), rev-vdW-DF2, RPBE and ωB97M-V are such single points on r²SCAN+rVV10's structures, and not those methods' own minima or saddles. RPBE has no dispersion term, so can put a state that dispersion binds, as it does a large adsorbed molecule, far too high.", "search": "Each changed surface was searched with the potential PET-MAD-S 1.6, learned from r²SCAN without spin, with D3(BJ) added, in 144 to 528 relaxations from random starts, short hot dynamics, ligands placed anew and hops of anions. Only forms in which every ligand is whole and bonded to the reacting atom, and no other metal atom has moved by over 1.6 Å, were counted. Those counts include a deeper search, from new starts and with more moves of anions, for the surface with 2 tfac on its Mg atom and 2 F fewer and the surface without its Mg atom and 2 F. The vacancy was also searched without the limit on moves. Molecules' shapes and spins were searched with the learned potential OrbMol-v2. DFT relaxed the lowest one or few of each, and its own lowest is given. A lower form may exist.", "crystal": "The bulk crystal is MgF₂ in the space group P4_2/mnm, relaxed in r²SCAN+rVV10, with a 5×5×7 mesh of k-points."}, "known_errors": ["This sort missed our check against the temperatures at which chlorosilanes and TiCl₄ begin to etch fluoride powders, which tests only an order. Over 17 cases, the energy of an atom's whole removal from one flat face in r²SCAN+rVV10 put 28 of 38 like pairs (74%) in the measured order, where the mark was 75% and chance gives 50%. Those cases rest on seven slabs, and no other ligand or sort of surface was tested.", "A search with twice the effort and another seed led DFT to a form of one of the changed surfaces over 0.1 eV lower in 11 of 46 repeated cases (by up to 1.33 eV). Those repeats were made without any deeper search. On halides, slabs with 1.5 to 2.1 times the atoms changed 12 cases' energies by 0.076 eV on average (2.1% of their mean size), and by at most 0.22. VASP, on the same structures and where it found the same total moments, changed 26 cases' energies by 0.035 eV on average (1.3% of their mean size), and by at most 0.18. A finer k-mesh changed 24 cases' energies by 0.007 eV on average (0.2% of their mean size), and by at most 0.08.", "With two or more ligands on the atom, one search alone can miss a far lower form. ", "Molecules and crystals passed our check of the changes between like cases, against measured or tabulated enthalpies, which include the vibrations that these energies lack. r²SCAN+rVV10's mean errors, with their shares of the enthalpies' mean size, were 0.17 eV (5%) for 19 sublimations of halides, 0.10 eV (9%) for 13 gaseous dimers and adducts, 0.31 eV (33%) for 9 gas reactions that each exchange two to four F for Cl (half of it from InF₃ alone) and 0.33 eV (35%) for 4 reactions that form gaseous acetylacetonates. In the first two groups its values mostly lie above the enthalpies. On r²SCAN+rVV10's structures the four shares were 4, 8, 50 and 52% in HSE06-D3(BJ); 11, 10, 39 and 46% in rev-vdW-DF2; 43, 42, 41 and 53% in RPBE; 4, 5, 35 and 24% in ωB97M-V.", "Energies are electronic ones, extrapolated to no smearing, with no zero-point, thermal or entropy terms and no spin–orbit coupling. They hold for this slab and coverage, and the slab's size wasn't varied for this case.", "These are differences between minima. No barrier was calculated, nor any decomposition of the ligands, and each gas is the one written molecule, though some would condense or form larger ones."], "values": [{"quantity": "energy to take up the last ligand from its acid", "definition": "[the surface with 1 tfac on its Mg atom and 1 F fewer] + Htfac → [the surface with 2 tfac on its Mg atom and 2 F fewer] + HF", "eV": {"r²SCAN+rVV10": 0.46, "HSE06-D3(BJ)": 0.57, "rev-vdW-DF2": 0.69, "RPBE": 2.06, "ωB97M-V": 0.38}, "agreement": "The 4 methods with dispersion agree on the sign, and span 0.31 eV, or 67% of r²SCAN+rVV10's value. RPBE, without dispersion, has the same sign as r²SCAN+rVV10."}, {"quantity": "energy for the atom to leave with its ligands", "definition": "[the surface with 2 tfac on its Mg atom and 2 F fewer] → [the surface without its Mg atom and 2 F] + Mg(tfac)₂", "eV": {"r²SCAN+rVV10": 4.61, "HSE06-D3(BJ)": 4.2, "rev-vdW-DF2": 3.64, "RPBE": 0.59, "ωB97M-V": 4.47}, "agreement": "The 4 methods with dispersion agree on the sign, and span 0.97 eV, or 21% of r²SCAN+rVV10's value. RPBE, without dispersion, has the same sign as r²SCAN+rVV10."}, {"quantity": "energy for the atom to leave as its plain halide", "definition": "[the starting surface] → [the surface without its Mg atom and 2 F] + MgF₂", "eV": {"r²SCAN+rVV10": 6.21, "HSE06-D3(BJ)": 5.95, "rev-vdW-DF2": 5.42, "RPBE": 4.37, "ωB97M-V": 5.95}, "agreement": "The 4 methods with dispersion agree on the sign, and span 0.79 eV, or 13% of r²SCAN+rVV10's value. RPBE, without dispersion, has the same sign as r²SCAN+rVV10."}, {"quantity": "energy of the whole removal from this site", "definition": "[the starting surface] + 2 Htfac → [the surface without its Mg atom and 2 F] + Mg(tfac)₂ + 2 HF", "eV": {"r²SCAN+rVV10": 4.51, "HSE06-D3(BJ)": 4.21, "rev-vdW-DF2": 3.98, "RPBE": 3.08, "ωB97M-V": 4.21}, "agreement": "The 4 methods with dispersion agree on the sign, and span 0.53 eV, or 12% of r²SCAN+rVV10's value. RPBE, without dispersion, has the same sign as r²SCAN+rVV10."}, {"quantity": "energy of the vacancy's healing", "definition": "[the surface without its Mg atom and 2 F] → [the surface without its Mg atom and 2 F, with its other metal atoms free to change sites]", "eV": {"HSE06-D3(BJ)": -0.99, "rev-vdW-DF2": -1.0, "RPBE": -0.99, "ωB97M-V": -1.03}}, {"quantity": "energy of the whole removal from the bulk crystal", "definition": "[one Mg atom's share of the bulk crystal] + 2 Htfac → Mg(tfac)₂ + 2 HF", "eV": {"r²SCAN+rVV10": 2.68, "HSE06-D3(BJ)": 2.5, "rev-vdW-DF2": 2.38, "RPBE": 1.75, "ωB97M-V": 2.43}, "agreement": "The 4 methods with dispersion agree on the sign, and span 0.30 eV, or 11% of r²SCAN+rVV10's value. RPBE, without dispersion, has the same sign as r²SCAN+rVV10."}], "notes": ["In the search for the surface with 2 tfac on its Mg atom and 2 F fewer, the learned potential met a form 1.07 eV below its own lowest, in which a ligand was no longer bonded to the reacting atom, and which DFT didn't calculate. That form was passed over, so the state may be metastable.", "The energies of leaving and removal are to the vacancy at the atom's own site. Adding the energy of healing gives them once its neighbours have moved."], "states": {"about": "All of these are r²SCAN+rVV10's, unless a key names another method. An atom's number is its place in the cell, and a bonded neighbour is any atom within about 1.3 times the sum of the covalent radii. A slab's gap and edges are those of the whole thin slab at its k-points, surface states and underside included, so they aren't the material's own. Where a molecule has no bound empty level, its LUMO is a state of its box. The dipole is the whole cell's, and is positive where its positive end is on top. Numbers differ from state to state. Positions are those of the reacting atom, its ligands and their bonded neighbours, or of the atoms around a vacancy, with the vacuum along +z.", "each": [{"state": "the starting surface", "formula": "Mg₄₈F₉₆", "bonded_neighbours_Å": {"Mg47": "F111 1.91, F96 1.96, F128 1.96, F121 1.96, F118 1.96"}, "bonds_that_tie_it_to_the_surface_Å": {"Mg47": [1.91, 1.96, 1.96, 1.96, 1.96]}, "bader_charges_e": {"Mg47": 1.8}, "gap_eV": {"r²SCAN+rVV10": 6.8, "HSE06-D3(BJ)": 8.13}, "band_edges_from_the_vacuum_eV": {"r²SCAN+rVV10": {"highest_filled": -9.19, "lowest_empty": -2.39}, "HSE06-D3(BJ)": {"highest_filled": -10.33, "lowest_empty": -2.2}}, "dipole_e_Å": 0.01, "positions_Å": "Mg47 3.25 3.04 13.72; F96 2.03 4.55 13.90; F111 3.25 3.04 11.81; F118 4.48 1.52 13.90; F121 4.49 4.55 13.90; F128 2.03 1.52 13.91"}, {"state": "the surface with 1 tfac on its Mg atom and 1 F fewer", "formula": "Mg₄₈C₅H₄O₂F₉₈", "other_starts_relaxed_by_dft_lie_higher_by_eV": [0.23], "bonded_neighbours_Å": {"Mg47": "O153 1.99, F118 2.00, F121 2.00, F96 2.01, F128 2.01, F111 2.02"}, "bonds_that_tie_it_to_the_surface_Å": {"Mg47": [2.0, 2.0, 2.01, 2.01, 2.02]}, "ligands'_bonds_to_metal_atoms_Å": ["tfac: O144–Mg20 2.06, O144–Mg22 2.05, F148–Mg42 2.39, O153–Mg47 1.99"], "rise_from_its_starting_place_Å": 0.18, "bader_charges_e": {"Mg47": 1.8, "O144": -1.36, "O153": -1.29, "sum over the ligands": -0.88}, "gap_eV": {"r²SCAN+rVV10": 3.73, "HSE06-D3(BJ)": 4.64}, "dipole_e_Å": 0.69}, {"state": "the surface with 2 tfac on its Mg atom and 2 F fewer", "formula": "Mg₄₈C₁₀H₈O₄F₁₀₀", "other_starts_relaxed_by_dft_lie_higher_by_eV": [0.06, 1.13, 1.13], "bonded_neighbours_Å": {"Mg47": "F120 1.93, F117 1.97, F96 1.98, F110 2.07, O166 1.98, O143 2.39"}, "bonds_that_tie_it_to_the_surface_Å": {"Mg47": [1.93, 1.97, 1.98, 2.07]}, "ligands'_bonds_to_metal_atoms_Å": ["tfac: O143–Mg20 2.23, O143–Mg46 2.12, O143–Mg47 2.39, F148–Mg46 2.15, O152–Mg20 2.09, O152–Mg22 2.07", "tfac: O157–Mg48 1.95, O166–Mg47 1.98"], "rise_from_its_starting_place_Å": 0.26, "bader_charges_e": {"Mg47": 1.79, "O143": -1.36, "O152": -1.34, "O157": -1.3, "O166": -1.32, "sum over the ligands": -1.77}, "gap_eV": {"r²SCAN+rVV10": 2.18, "HSE06-D3(BJ)": 2.98}, "band_edges_from_the_vacuum_eV": {"r²SCAN+rVV10": {"highest_filled": -5.94, "lowest_empty": -3.76}, "HSE06-D3(BJ)": {"highest_filled": -6.4, "lowest_empty": -3.41}}, "dipole_e_Å": 0.76, "positions_Å": "Mg20 -0.03 1.47 13.87; Mg22 0.04 4.62 13.76; Mg46 3.40 -0.05 13.77; Mg47 3.43 3.12 13.98; Mg48 3.25 6.08 13.83; F96 2.01 4.48 13.78; F110 3.19 2.98 11.93; F117 4.53 1.51 13.69; F120 4.60 4.62 13.63; O143 2.05 1.30 14.68; C144 1.93 1.22 15.98; C145 2.68 0.07 16.65; F146 1.92 -1.02 16.75; F147 3.15 0.37 17.85; F148 3.77 -0.27 15.88; C149 1.22 2.02 16.82; C150 0.43 3.10 16.36; C151 0.13 4.24 17.26; O152 0.01 3.10 15.16; H153 1.37 1.90 17.88; H154 -0.85 4.67 17.05; H155 0.86 5.03 17.02; H156 0.24 3.97 18.31; O157 3.18 5.95 15.77; C158 3.96 5.95 16.75; C159 4.12 7.34 17.41; F160 5.29 7.52 18.02; F161 3.99 8.33 16.50; F162 3.15 7.53 18.32; C163 4.62 4.88 17.33; C164 4.55 3.55 16.87; C165 5.37 2.52 17.59; O166 3.81 3.15 15.92; H167 5.29 5.09 18.15; H168 6.35 2.93 17.83; H169 5.49 1.63 16.99; H170 4.88 2.26 18.54"}, {"state": "Htfac", "formula": "C₅H₅O₂F₃", "bonded_neighbours_Å": {"H1": "O11 1.02"}, "bader_charges_e": {"H1": 0.65, "O11": -1.19}}, {"state": "HF", "formula": "HF", "bonded_neighbours_Å": {"H1": "F2 0.92"}, "bader_charges_e": {"H1": 0.72, "F2": -0.72}}, {"state": "the surface without its Mg atom and 2 F", "formula": "Mg₄₇F₉₄", "other_starts_relaxed_by_dft_lie_higher_by_eV": [0.09, 0.3], "bonded_neighbours_Å": {"F109": "Mg31 1.88, Mg29 1.89", "F94": "Mg47 1.87, Mg22 1.88", "F116": "Mg46 1.85, Mg34 1.88", "F125": "Mg20 1.86, Mg46 1.88", "Mg47": "F94 1.87, F131 1.89, F112 1.94, F97 2.03, F121 2.07", "Mg36": "F130 1.87, F131 1.88, F117 1.92, F119 2.04, F118 2.06", "Mg22": "F94 1.88, F127 1.89, F96 1.94, F126 1.98, F95 2.09", "Mg20": "F125 1.86, F133 1.90, F124 1.94, F126 1.99, F93 2.02"}, "gap_eV": {"r²SCAN+rVV10": 6.23, "HSE06-D3(BJ)": 7.53}, "dipole_e_Å": 0.28, "positions_Å": "Mg20 -0.02 1.34 13.72; Mg22 0.05 4.73 13.71; Mg36 6.48 4.38 13.76; Mg47 3.29 5.99 13.79; F94 1.91 4.73 13.98; F109 3.29 3.06 11.81; F116 4.62 1.34 13.96; F125 1.82 1.34 13.99"}, {"state": "Mg(tfac)₂", "formula": "MgC₁₀H₈O₄F₆", "bonded_neighbours_Å": {"Mg1": "O25 1.94, O11 1.94, O2 1.94, O16 1.94"}, "bader_charges_e": {"Mg1": 1.77, "O2": -1.29, "O11": -1.31, "O16": -1.29, "O25": -1.31}, "homo_lumo_gap_eV": {"r²SCAN+rVV10": 3.62, "HSE06-D3(BJ)": 4.45}, "positions_Å": "Mg1 10.80 8.77 10.39; O2 12.49 7.86 10.63; C3 13.53 8.40 11.10; C4 14.73 7.43 11.19; F5 14.42 6.38 11.95; F6 15.04 6.98 9.97; F7 15.83 8.00 11.70; C8 13.70 9.71 11.54; C9 12.66 10.67 11.51; C10 12.94 12.05 12.00; O11 11.49 10.43 11.09; H12 14.66 10.00 11.92; H13 13.97 12.20 12.30; H14 12.28 12.26 12.85; H15 12.67 12.77 11.22; O16 9.95 8.78 8.64; C17 8.78 8.36 8.41; C18 8.38 8.50 6.93; F19 8.42 9.78 6.56; F20 9.23 7.82 6.15; F21 7.14 8.04 6.68; C22 7.86 7.84 9.31; C23 8.13 7.68 10.68; C24 7.08 7.11 11.58; O25 9.22 8.01 11.23; H26 6.90 7.53 8.93; H27 7.48 6.23 12.09; H28 6.84 7.84 12.35; H29 6.17 6.83 11.04"}, {"state": "MgF₂", "formula": "MgF₂", "bonded_neighbours_Å": {"Mg1": "F3 1.74, F2 1.74"}, "bader_charges_e": {"Mg1": 1.78, "F3": -0.89}}, {"state": "the surface without its Mg atom and 2 F, with its other metal atoms free to change sites", "formula": "Mg₄₇F₉₄", "bonded_neighbours_Å": {"Mg22": "F95 1.91, F110 1.92, F120 1.97, F117 1.98, F127 1.99", "F110": "Mg22 1.92, Mg29 1.98, Mg31 1.99", "F117": "Mg46 1.95, Mg22 1.98, Mg34 2.05", "F95": "Mg22 1.91, Mg47 1.91", "F127": "Mg46 1.99, Mg22 1.99, Mg20 2.01", "F120": "Mg22 1.97, Mg47 1.97, Mg36 1.98", "Mg20": "F94 1.87, F133 1.90, F126 1.96, F93 2.01, F127 2.01", "Mg24": "F97 1.87, F128 1.90, F100 1.96, F99 2.01, F98 2.01"}, "gap_eV": {"r²SCAN+rVV10": 6.66, "HSE06-D3(BJ)": 7.96}, "dipole_e_Å": 0.46}]}, "run_times": ["r²SCAN+rVV10 relaxation in our DFT code, with the learned potential PET-MAD choosing the steps, 13 runs (141 to 170 atoms): 34 to 418 s each on 16 vCPUs (AMD EPYC, Intel Xeon).", "r²SCAN+rVV10 single point in our DFT code, with a search for lower electronic states, 13 runs (141 to 170 atoms): 56 to 263 s each on 16 vCPUs (AMD EPYC, AMD EPYC 9755, Intel Xeon, Intel Xeon 6975P-C).", "search for low forms with the learned potential PET-MAD and D3(BJ), 7 runs (141 to 170 atoms): 1,185 to 5,105 s each on 16 vCPUs (AMD EPYC, Intel Xeon).", "search for low forms with the learned potential PET-MAD and D3(BJ) (144 atoms): 3,133 s on 32 vCPUs (AMD EPYC).", "rev-vdW-DF2 single point in our DFT code, with a search for lower electronic states, 5 runs (141 to 170 atoms): 37 to 183 s each on 16 vCPUs (AMD EPYC, Intel Xeon, Intel Xeon 6975P-C).", "RPBE single point in our DFT code, with a search for lower electronic states, 5 runs (141 to 170 atoms): 31 to 96 s each on 16 vCPUs (AMD EPYC, AMD EPYC 9755).", "HSE06-D3(BJ) single point in our DFT code, with a search for lower electronic states, 2 runs (144 to 170 atoms): 17 to 20 s each on one H100.", "ωB97M-V single point in our DFT code, with a search for lower electronic states, 3 runs (141 to 144 atoms): 32 to 34 s each on one H200.", "HSE06-D3(BJ) single point in our DFT code, with a search for lower electronic states (157 atoms): 790 s on 16 vCPUs (Intel Xeon).", "ωB97M-V single point in our DFT code, with a search for lower electronic states (157 atoms): 2,975 s on 16 vCPUs (Intel Xeon).", "ωB97M-V single point in our DFT code, with a search for lower electronic states (170 atoms): 47 s on one H100.", "search for a molecule's low forms with the learned potential OrbMol-v2, 4 runs (2 to 29 atoms): 16 to 198 s each on 8 vCPUs (AMD EPYC).", "r²SCAN+rVV10 relaxation of a molecule in our DFT code, with the learned potential OrbMol-v2 choosing the steps, 4 runs (2 to 29 atoms): 12 to 47 s each on 16 vCPUs (AMD EPYC).", "r²SCAN+rVV10 single point of a molecule in our DFT code, with a search for lower electronic states, 2 runs (15 to 29 atoms): 43 to 65 s each on 16 vCPUs (AMD EPYC).", "rev-vdW-DF2 single point of a molecule in our DFT code, with a search for lower electronic states, 2 runs (15 to 29 atoms): 20 to 110 s each on 16 vCPUs (AMD EPYC, Intel Xeon).", "RPBE single point of a molecule in our DFT code, with a search for lower electronic states, 2 runs (15 to 29 atoms): 10 to 151 s each on 16 vCPUs (AMD EPYC, Intel Xeon).", "HSE06-D3(BJ) single point of a molecule in our DFT code, with a search for lower electronic states (15 atoms): 19 s on one H200.", "ωB97M-V single point of a molecule in our DFT code, with a search for lower electronic states (15 atoms): 22 s on one H200.", "r²SCAN+rVV10 single point of a molecule in our DFT code, with a search for lower electronic states, 2 runs (2 to 3 atoms): 31 to 32 s each on 8 vCPUs (AMD EPYC).", "rev-vdW-DF2 single point of a molecule in our DFT code, with a search for lower electronic states, 2 runs (2 to 3 atoms): 17 to 18 s each on 8 vCPUs (AMD EPYC).", "RPBE single point of a molecule in our DFT code, with a search for lower electronic states, 2 runs (2 to 3 atoms): 9 to 12 s each on 8 vCPUs (AMD EPYC).", "HSE06-D3(BJ) single point of a molecule in our DFT code, with a search for lower electronic states, 2 runs (2 to 3 atoms): 19 to 21 s each on 8 vCPUs (AMD EPYC).", "ωB97M-V single point of a molecule in our DFT code, with a search for lower electronic states, 2 runs (2 to 3 atoms): 62 to 66 s each on 8 vCPUs (AMD EPYC).", "HSE06-D3(BJ) single point in our DFT code, with a search for lower electronic states, 2 runs (141 atoms): 14 to 17 s each on one H200.", "HSE06-D3(BJ) single point of a molecule in our DFT code, with a search for lower electronic states (29 atoms): 280 s on 16 vCPUs (Intel Xeon).", "a run of our DFT code that needed more memory (29 atoms): 381 s on 16 vCPUs (Intel Xeon).", "ωB97M-V single point of a molecule in our DFT code, with a search for lower electronic states (29 atoms): 33 s on one H100.", "r²SCAN+rVV10 single point of the bulk crystal in our DFT code, with a search for lower electronic states (6 atoms): 4 s on 16 vCPUs (AMD EPYC).", "rev-vdW-DF2 single point of the bulk crystal in our DFT code, with a search for lower electronic states (6 atoms): 4 s on 16 vCPUs (AMD EPYC).", "RPBE single point of the bulk crystal in our DFT code, with a search for lower electronic states (6 atoms): 3 s on 16 vCPUs (AMD EPYC).", "HSE06-D3(BJ) single point of the bulk crystal in our DFT code, with a search for lower electronic states (6 atoms): 53 s on 16 vCPUs (AMD EPYC).", "ωB97M-V single point of the bulk crystal in our DFT code, with a search for lower electronic states (6 atoms): 18 s on one H200."]}